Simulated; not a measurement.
{"formula": "Ti2Cu2Ga", "space_group": "P4/mbm", "property": "relaxed structure and formation energy", "method": {"name": "r²SCAN", "program": "dft", "known_error": "On alloys and other crystals with few anions or none in our tests, it missed measured formation enthalpies by 0.05 eV per atom and volumes by 1.5% on average. Its competing phases and elements may have used any of our builds. Put on one zero, their energies agreed within 0.13 meV per atom in nine of ten, but about one magnetic run in fifty ended in another state."}, "notes": ["A learned potential took the relaxation's first steps, and DFT finished it. No distortion of lower symmetry was looked for, except any that an order of spins or orbitals brings, so the crystal may be unstable against one.", "The hull is built from a list of measured and predicted phases of these elements, in the same method. Most of those were relaxed by a learned potential and then loosely by DFT, which in a few left the potential's cell as it was.", "In our tests the cohesive energies of 22 transition metals missed by 0.4 eV per atom on average, and a compound carries its elements' errors in proportion.", "The states at the Fermi level are averaged over about 0.1 eV.", "The formation energy is relative to ω-Ti (lower in r²SCAN than its usual form), fcc Cu and α-Ga.", "Our list of phases has no other structure of this formula, so none was compared."], "caution": "Some of these results are doubtful; see the notes after them.", "values": {"formation_energy_eV_per_atom": -0.211, "energy_above_hull_meV_per_atom": 93, "cohesive_energy_eV_per_atom": 4.21, "band_gap_eV": 0.0, "states_at_fermi_level_per_eV_per_atom": 0.44, "unenhanced_sommerfeld_coefficient_mJ_per_K2_per_mol_of_atoms": 1.04, "density_g_per_cm3": 6.72, "volume_Å3_per_atom": 14.46, "magnetic_order": "antiferromagnetic", "kind_of_order_is_decided_in_this_method": true, "net_moment_μB_per_formula_unit": 0.0, "dimensions_of_bonding": 3, "is_polar": false, "nearest_neighbours_Å": {"Cu–Cu": 2.4, "Ti–Cu": 2.5, "Cu–Ga": 2.65}, "neighbours": {"Ti": "6 Cu (2 at 2.50 and 4 at 2.58 Å), 4 Ga at 2.96 Å and 3 Ti (2 at 3.20 and 1 at 3.26 Å)", "Cu": "1 Cu at 2.40 Å, 6 Ti (2 at 2.50 and 4 at 2.58 Å) and 2 Ga at 2.65 Å", "Ga": "4 Cu at 2.65 Å, 8 Ti at 2.96 Å and 2 Ga at 3.20 Å"}, "lowest_mixture_of_other_formulas": [{"formula": "TiCu4", "space_group": "Pnma", "share_of_atoms": 0.455, "formation_energy_eV_per_atom": -0.091, "structure_is_from": "the Materials Project"}, {"formula": "Ti5Ga3", "space_group": "I4/mcm", "share_of_atoms": 0.436, "formation_energy_eV_per_atom": -0.507, "structure_is_from": "the Materials Project"}, {"formula": "TiCuGa", "space_group": "P6_3/mmc", "share_of_atoms": 0.109, "formation_energy_eV_per_atom": -0.379, "structure_is_by_analogy": true}], "energy_above_that_mixture_meV_per_atom": 93}, "structure": {"cell": {"a": 6.718, "c": 3.205}, "sites": [["Ti", "4g", 0.1715, 0.6715, 0], ["Cu", "4h", 0.3737, 0.8737, 0.5], ["Ga", "2b", 0, 0, 0.5]], "relaxed_in": "r²SCAN", "before_relaxation": {"source": "a calculated one from the Alexandria database", "space_group": "P4/mbm", "cell": {"a": 6.701, "c": 3.3}, "sites": [["Ti", "4g", 0.1713, 0.6713, 0], ["Cu", "4h", 0.3728, 0.8728, 0.5], ["Ga", "2b", 0, 0, 0.5]]}}, "notes_on_the_results": {"notes": ["Only some starts reach its moments, and DFT often gives such a metal moments that the real one lacks, so this one's may not be real."]}, "run_times": {"relaxation_and_ground_state": ["The learned potential PET-MAD, first guess at the structure, which DFT may not use (10 atoms): 16 s on 4 vCPUs (Intel Xeon).", "r²SCAN single point, 11 runs: from 14 s (10 atoms, 216 k-points, light settings) to 52 s (10 atoms, 216 k-points, spin-polarised, light settings) on 4 vCPUs (Intel Xeon), summing to 6.0 min.", "r²SCAN single point, 6 runs (spin-polarised): from 12 s to 64 s (both of those: 20 atoms, 108 k-points, light settings) on 16 vCPUs (Intel Xeon), summing to 2.7 min.", "r²SCAN relaxation (10 atoms, 252 k-points, 4 steps): 26 s on 4 vCPUs (Intel Xeon).", "r²SCAN relaxation (10 atoms, 648 k-points, spin-polarised, 8 steps): 73 s on 16 vCPUs (Intel Xeon).", "r²SCAN single point with band energies (10 atoms, 648 k-points, bands at 270 k-points, spin-polarised): 50 s on 16 vCPUs (Intel Xeon).", "Together these used 1.7 vCPU-hours."]}}